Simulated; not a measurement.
{"formula": "Ag2SnF7", "space_group": "C2/c", "property": "relaxed structure and formation energy", "method": {"name": "r²SCAN", "program": "dft", "known_error": "On oxides and halides in our tests, it missed measured formation enthalpies by 0.07 eV per atom and volumes by 1% on average. Its competing phases and elements may have used any of our builds. Put on one zero, their energies agreed within 0.13 meV per atom in nine of ten, but about one magnetic run in fifty ended in another state."}, "notes": ["The values with spin–orbit coupling rest on a further run, with no atom moved and the spins started along c. All the others leave it out.", "The hull is built from a list of measured and predicted phases of these elements, in the same method. Most of those were relaxed by a learned potential and then loosely by DFT, which in a few left the potential's cell as it was.", "In our tests the cohesive energies of 22 transition metals missed by 0.4 eV per atom on average, and a compound carries its elements' errors in proportion.", "A label such as F1 counts that element's sites, in the structure's order.", "The formation energy is relative to fcc Ag, grey Sn and F₂ molecules.", "Our list of phases has no other structure of this formula, so none was compared.", "r²SCAN can choose the wrong magnetic order, or give one to a crystal that really has none."], "caution": "Some of these results are doubtful; see the notes after them.", "structure": {"cell": {"a": 11.772, "b": 6.48, "c": 8.548, "beta": 124.18}, "sites": [["Ag", "8f", 0.1929, 0.0708, 0.2923], ["Sn", "4e", 0, 0.6336, 0.25], ["F", "4e", 0, 0.9729, 0.25], ["F", "8f", 0.1423, 0.2989, 0.0184], ["F", "8f", 0.1311, 0.3923, 0.3306], ["F", "8f", 0.1192, 0.2778, 0.6569]], "relaxed_in": "r²SCAN", "before_relaxation": {"source": "a calculated one from the Alexandria database", "space_group": "C2/c", "cell": {"a": 11.99, "b": 6.632, "c": 9.179, "beta": 124.08}, "sites": [["Ag", "8f", 0.1877, 0.0696, 0.2837], ["Sn", "4e", 0, 0.6227, 0.25], ["F", "4e", 0, 0.9643, 0.25], ["F", "8f", 0.1278, 0.3226, 0.0063], ["F", "8f", 0.1305, 0.3834, 0.322], ["F", "8f", 0.1349, 0.2747, 0.6874]]}}, "values": {"formation_energy_eV_per_atom": -1.969, "energy_above_hull_meV_per_atom": 28, "cohesive_energy_eV_per_atom": 3.48, "band_gap_eV": 0.37, "gap_is_direct": false, "least_direct_gap_eV": 0.46, "density_g_per_cm3": 5.76, "volume_Å3_per_atom": 13.49, "magnetic_order": "ferromagnetic", "kind_of_order_is_decided_in_this_method": false, "net_moment_μB_per_formula_unit": 1.0, "formation_energy_with_spin_orbit_eV_per_atom": -1.967, "band_gap_with_spin_orbit_eV": 0.36, "dimensions_of_bonding": 3, "is_polar": false, "nearest_neighbours_Å": {"Sn–F": 1.99, "Ag–F": 2.18}, "neighbours": {"Ag": "7 F at 2.18 to 2.69 Å [1 more F at 3.03 Å]", "Sn": "7 F at 1.99 to 2.20 Å", "F1": "2 Ag at 2.18 Å and 1 Sn at 2.20 Å", "F2": "1 Sn at 1.99 Å and 2 Ag at 2.44 and 2.54 Å", "F3": "1 Sn at 2.03 Å and 2 Ag at 2.29 and 2.69 Å", "F4": "1 Sn at 2.05 Å and 2 Ag at 2.23 and 2.46 Å"}, "shortest_distances_of_other_pairs_Å": {"Ag–Sn": 3.52, "Ag–Ag": 3.73}, "lowest_mixture_of_other_formulas": [{"formula": "Ag2SnF6", "space_group": "C2/m", "share_of_atoms": 0.45, "formation_energy_eV_per_atom": -2.068, "structure_is_from": "our own calculations"}, {"formula": "AgSnF6", "space_group": "P-1", "share_of_atoms": 0.4, "formation_energy_eV_per_atom": -2.17, "structure_is_from": "the Materials Project"}, {"formula": "AgF2", "space_group": "Pbca", "share_of_atoms": 0.15, "formation_energy_eV_per_atom": -1.328, "structure_is_from": "the Materials Project"}], "energy_above_that_mixture_meV_per_atom": 28}, "notes_on_the_results": {"notes": ["DFT reaches this structure both by itself and after a learned potential has taken the relaxation's first steps. No distortion of lower symmetry was looked for, except any that an order of spins or orbitals brings, so the crystal may be unstable against one.", "Through its 7 F, Ag shares edges with 3 Ag and 2 Sn, and corners with 1 Ag and 3 Sn. Through its 7 F, Sn shares edges with 4 Ag, and corners with 6 Ag.", "The magnetic order is undecided, since the lowest states are too close to rank with confidence.", "The gap depends on the order: in r²SCAN and on the same k-points, another state, with opposed spins and no net moment, has a gap that is 0.06 eV wider.", "The band gap is indirect, from a point near k = (0.76, 0, −0.38) to Γ. Both edges of the gap belong to the minority spin. The least direct gap within one spin lies at a point near k = (0.77, 0.03, −0.52). Here k is in the reciprocal axes of the conventional cell.", "Without a U, the gap in r²SCAN of a compound with moments on an open d shell can be several times too narrow."]}, "run_times": {"relaxation_and_ground_state": ["The learned potential PET-MAD, first guess at the structure, which DFT may not use (20 atoms): 24 s on 4 vCPUs (AMD EPYC).", "r²SCAN single point, 3 runs (20 atoms): from 17 s to 20 s (both of those: 36 k-points, spin-polarised) on 4 vCPUs (AMD EPYC), summing to 55 s.", "r²SCAN single point, 27 runs (spin-polarised): from 9 s (20 atoms, 100 k-points, light settings) to 99 s (80 atoms, 48 k-points) on 16 vCPUs (AMD EPYC), summing to 8.7 min.", "r²SCAN relaxation, 5 runs (20 atoms, spin-polarised): from 8 s (36 k-points, 2 steps) to 44 s (60 k-points, 10 steps) on 16 vCPUs (AMD EPYC), summing to 2.2 min.", "r²SCAN single point, 3 runs (spin-polarised, light settings): from 34 s (20 atoms, 72 k-points) to 2.7 min (80 atoms, 32 k-points) on 16 vCPUs (AMD EPYC), summing to 4.4 min.", "r²SCAN single point with band energies, 3 runs (20 atoms, spin-polarised): from 13 s (48 k-points, bands at 16 k-points) to 33 s (192 k-points, bands at 140 k-points) on 16 vCPUs (AMD EPYC), summing to 65 s.", "r²SCAN+SOC single point with band energies (20 atoms, 48 k-points, bands at 16 k-points): 2.4 min on 16 vCPUs (AMD EPYC).", "Together these used 5.1 vCPU-hours."]}}